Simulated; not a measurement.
{"formula": "Sc4RhAl", "space_group": "F-43m", "property": "relaxed structure and formation energy", "method": {"name": "r²SCAN", "program": "dft", "known_error": "On alloys and other crystals with few anions or none in our tests, it missed measured formation enthalpies by 0.05 eV per atom and volumes by 1.5% on average. Its competing phases and elements may have used any of our builds. Put on one zero, their energies agreed within 0.13 meV per atom in nine of ten, but about one magnetic run in fifty ended in another state."}, "notes": ["A learned potential took the relaxation's first steps, and DFT finished it. No distortion of lower symmetry was looked for, except any that an order of spins or orbitals brings, so the crystal may be unstable against one.", "The hull is built from a list of measured and predicted phases of these elements, in the same method. Most of those were relaxed by a learned potential and then loosely by DFT, which in a few left the potential's cell as it was.", "In our tests the cohesive energies of 22 transition metals missed by 0.4 eV per atom on average, and a compound carries its elements' errors in proportion.", "The states at the Fermi level are averaged over about 0.1 eV.", "A label such as Sc1 counts that element's sites, in the structure's order.", "The formation energy is relative to hcp Sc (ferromagnetic in r²SCAN, unlike the real metal; the moments lower that metal by about 40 meV per Sc atom), fcc Rh and fcc Al.", "Our list of phases has no other structure of this formula, so none was compared."], "structure": {"cell": {"a": 12.592}, "sites": [["Sc", "16e", 0.104, 0.104, 0.104], ["Sc", "24f", 0.3125, 0, 0], ["Sc", "24g", 0.5554, 0.25, 0.25], ["Rh", "16e", 0.8928, 0.8928, 0.8928], ["Al", "16e", 0.3303, 0.3303, 0.3303]], "relaxed_in": "r²SCAN", "before_relaxation": {"source": "a calculated one from the Alexandria database", "space_group": "F-43m", "cell": {"a": 12.601}, "sites": [["Sc", "16e", 0.1058, 0.1058, 0.1058], ["Sc", "24f", 0.3129, 0, 0], ["Sc", "24g", 0.5556, 0.25, 0.25], ["Rh", "16e", 0.894, 0.894, 0.894], ["Al", "16e", 0.3308, 0.3308, 0.3308]]}}, "values": {"formation_energy_eV_per_atom": -0.567, "energy_above_hull_meV_per_atom": 0, "cohesive_energy_eV_per_atom": 4.76, "band_gap_eV": 0.0, "states_at_fermi_level_per_eV_per_atom": 0.76, "unenhanced_sommerfeld_coefficient_mJ_per_K2_per_mol_of_atoms": 1.79, "density_g_per_cm3": 4.12, "volume_Å3_per_atom": 20.8, "magnetic_order": "none", "dimensions_of_bonding": 3, "is_polar": false, "nearest_neighbours_Å": {"Sc–Rh": 2.62, "Al–Al": 2.86, "Sc–Al": 3.03}, "neighbours": {"Sc1": "3 Rh at 2.66 Å, 3 Al at 3.08 Å and 6 Sc (3 at 3.21 and 3 at 3.28 Å)", "Sc2": "2 Al at 3.03 Å, 10 Sc (2 at 3.21, 4 at 3.32 and 4 at 3.34 Å) and 2 Rh at 3.21 Å", "Sc3": "2 Rh at 2.62 Å (151° apart), 2 Al at 3.17 Å and 10 Sc (2 at 3.28, 4 at 3.32 and 4 at 3.47 Å)", "Rh": "9 Sc (3 at 2.62, 3 at 2.66 and 3 at 3.21 Å)", "Al": "3 Al at 2.86 Å and 9 Sc (3 at 3.03, 3 at 3.08 and 3 at 3.17 Å) [icosahedron]"}, "shortest_distances_of_other_pairs_Å": {"Rh–Rh": 3.82}, "lowest_mixture_of_other_formulas": [{"formula": "Sc2Al", "space_group": "P6_3/mmc", "share_of_atoms": 0.452, "formation_energy_eV_per_atom": -0.376, "structure_is_from": "the Materials Project"}, {"formula": "Sc50Rh13Al3", "space_group": "Fm-3", "share_of_atoms": 0.355, "formation_energy_eV_per_atom": -0.513, "structure_is_by_analogy": true}, {"formula": "ScRh", "space_group": "Pm-3m", "share_of_atoms": 0.194, "formation_energy_eV_per_atom": -1.075, "structure_is_from": "the Materials Project"}], "energy_above_that_mixture_meV_per_atom": -7}, "notes_on_the_results": {"notes": ["The relaxed crystal is itself among the listed phases, one from Alexandria.", "No lower state came from starting with parallel or opposed spins."]}, "run_times": {"relaxation_and_ground_state": ["The learned potential PET-MAD, first guess at the structure, which DFT may not use (24 atoms): 11 s on 4 vCPUs (AMD EPYC).", "r²SCAN single point, 6 runs (24 atoms): from 18 s (4×4×4 k-mesh, light settings) to 70 s (3×3×3 k-mesh, spin-polarised) on 4 vCPUs, summing to 4.9 min.", "r²SCAN single point, 6 runs: from 14 s (24 atoms, 6×6×6 k-mesh) to 77 s (48 atoms, 32 k-points, spin-polarised, light settings) on 16 vCPUs (AMD EPYC), summing to 4.1 min.", "r²SCAN relaxation (24 atoms, 5×5×5 k-mesh, 4 steps): 16 s on 16 vCPUs (AMD EPYC).", "r²SCAN single point with band energies (24 atoms, 5×5×5 k-mesh, bands at 32 k-points): 28 s on 16 vCPUs (AMD EPYC).", "Together these used 98 vCPU-minutes."]}}